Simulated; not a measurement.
{"formula": "CaNi2Zn2", "space_group": "I4/mmm", "property": "Bader charges", "method": {"name": "r²SCAN, with Bader's analysis of the density", "program": "our DFT code", "known_error": "In our tests on over 100 crystals, our DFT code's and VASP's mean charges of an element differed by 0.01 e in the median, and by about 0.3 e at most, in perchlorates, where our DFT code's match a calculation with all the electrons."}, "notes": ["Sites are numbered by element in the order of the structure's list, and are given only where an element's atoms differ by 0.05 e or more.", "A Bader charge is not an oxidation state: in a salt it's usually smaller, and in an alloy it also counts how the atoms share the space.", "Our own script averages the atoms' charges, and gives any maximum of the density on a bond between two like atoms of a non-metal or metalloid to those atoms.", "Electrons between the atoms, as in an electride, count as an atom's unless the density has a maximum there."], "values": {"mean_charges_e": {"Ca": 1.4, "Ni": -0.54, "Zn": -0.15}, "charges_of_unlike_sites_e": {"Ni1": -0.44, "Ni2": -0.65, "Zn1": -0.03, "Zn2": -0.28}, "mean_basin_volumes_Å3": {"Ca": 13.5, "Ni": 17.0, "Zn": 16.8}}, "structure": {"cell": {"a": 4.021, "c": 20.066}, "sites": [["Ca", "4e", 0, 0, 0.1304], ["Ni", "4d", 0, 0.5, 0.25], ["Ni", "4e", 0, 0, 0.4356], ["Zn", "4c", 0, 0.5, 0], ["Zn", "4e", 0, 0, 0.3151]], "relaxed_in": "r²SCAN", "starting_structure": "a calculated one from the Alexandria database"}, "ground_state": {"method": "r²SCAN", "program": "our DFT code", "energy_above_hull_meV_per_atom": 68, "magnetic_order": "none"}, "run_times": {"this_property": ["Our DFT code, r²SCAN single point with Bader charges (10 atoms, 576 k-points): 38 s on 4 vCPUs (AMD EPYC)."]}}